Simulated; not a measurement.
{"formula": "Y2Sc2CBi2", "space_group": "I4/mmm", "property": "orbital make-up of the electronic states", "method": {"name": "r²SCAN, with Löwdin's projections of the states", "program": "our DFT code", "known_error": "In our tests on 61 crystals, our DFT code and VASP agreed within 0.05 eV on a centre and 1 point on a share nine times in ten, but another choice of orbitals often changes a share by 10 to 60% of itself, and typically moves a centre by 0.1 eV, or by 0.3 for an early metal's d and 0.7 for a metal's p."}, "notes": ["Our DFT code projects the states on free atoms' orbitals, made orthogonal by Löwdin's method, and our own script averages over energy, so counts and shares are approximate.", "A shell's centre is the mean energy of the middle 80% of its filled states, over all its element's atoms, and its marks are the means around their 10% and 90% points. Its count includes its share of the bonds, so a formally empty shell has one too.", "Energies are from the Fermi level, and states are counted down to −17 eV. A shell may have gaps between its marks, so its centre is a mean and needn't be a level. Weight in a distant band can pull a mark far out, and the centre too.", "Densities of states are of both spins, and are converged to about 5%, except beside narrow peaks and in dips. Those at the Fermi level are averaged over about 0.1 eV, so beside a steep edge they take in its tail.", "The rest of the states lies in shells that aren't named, such as most elements' outer s, or in no orbital, as between the atoms. Most metals' empty p shells aren't projected on, so their neighbours' counts and shares take in part of that weight.", "The d shells of Y and Sc are wide enough to take in part of the neighbours' states, so their weight in the filled states and at the Fermi level can be too high.", "These states are calculated without spin–orbit coupling, which would split Bi 6p."], "caution": "The crystal's structure or ground state is in some doubt; see the notes after the results.", "values": {"filled_shells": {"Y 4d": {"electrons_per_atom": 2.1, "centre_eV": null, "lower_mark_eV": null, "upper_mark_eV": -0.3}, "Sc 3d": {"electrons_per_atom": 1.8, "centre_eV": -2.52, "lower_mark_eV": null, "upper_mark_eV": -0.2}, "C 2p": {"electrons_per_atom": 3.5, "centre_eV": -2.87, "lower_mark_eV": -4.5, "upper_mark_eV": -1.9}, "Bi 6s": {"electrons_per_atom": 1.6, "centre_eV": -11.79, "lower_mark_eV": -12.1, "upper_mark_eV": -11.1}, "Bi 6p": {"electrons_per_atom": 3.9, "centre_eV": -3.34, "lower_mark_eV": -4.7, "upper_mark_eV": -2.3}}, "states_at_the_fermi_level_per_eV_per_atom": 0.52, "mean_states_per_eV_per_atom_in_ranges_from_the_fermi_level": {"−1.5 to 0 eV": 0.23, "−0.3 to 0 eV": 0.51, "0 to 0.3 eV": 0.61, "0 to 1.5 eV": 0.78}, "shares_at_the_fermi_level_percent": {"Y 4d": 50, "Sc 3d": 39, "Bi 6p": 4, "C 2p": 2, "the rest": 5}, "states_at_the_fermi_level_per_eV_per_atom_of_its_element": {"Y 4d": 0.9, "Sc 3d": 0.7, "C 2p": 0.06, "Bi 6s": 0.008, "Bi 6p": 0.073}}, "structure": {"cell": {"a": 4.549, "c": 15.95}, "sites": [["Y", "4e", 0, 0, 0.1574], ["Sc", "4c", 0, 0.5, 0], ["C", "2a", 0, 0, 0], ["Bi", "4e", 0, 0, 0.3602]], "relaxed_in": "r²SCAN", "starting_structure": "a calculated one from the Alexandria database"}, "ground_state": {"method": "r²SCAN", "program": "our DFT code", "energy_above_hull_meV_per_atom": 0, "magnetic_order": "ferromagnetic"}, "notes_on_the_results": {"notes": ["Part of Y 4d lies far down, among the s bands, which pull its lower mark down to −8.2 eV, and can pull its centre too, which comes out at −2.70 eV, so neither is given as a value.", "Part of Sc 3d lies far down, among the s bands, which pull its lower mark down to −7.1 eV, so that isn't given as a value.", "Within 1.5 eV of the Fermi level the density of states, per eV and atom and averaged over about 0.1 eV, is highest (0.99) at +1.00 eV. Within 1.5 eV of the Fermi level it is lowest (0.044) at −0.85 eV.", "The remaining notes are on the crystal's structure and ground state.", "DFT often gives a metal weak moments that the real one lacks, so this one's may not be real."]}, "run_times": {"this_property": ["Our DFT code, r²SCAN single point with density of states (7 atoms, 8×8×8 k-mesh, 15×15×15 k-mesh for the density of states, spin-polarised): 37 s on 16 vCPUs (AMD EPYC)."]}}